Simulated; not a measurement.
{"film": "amorphous Al₂SiO₅", "guest": "Bi", "charge": "+1", "method": "Plane-wave PAW DFT in our DFT code, at Γ, in fixed periodic cells with one added atom of the guest. Many starts were proposed by a learned potential, and r²SCAN found every structure here, with a cutoff of 330 eV, coarse grids and a held total spin. Energies are single points at those structures, with a free spin and the program's search for lower electronic states, in r²SCAN, r²SCAN+rVV10 and PBEsol at 570 eV, and in HSE06 and DD-PBE0 at 510 eV. (The cutoffs are smooth, and the program's warnings quote their upper ends, 10% higher.) Another method may prefer another site, spin or path than r²SCAN's. DD-PBE0 is PBE0 with 1/ε∞ of exact exchange, here 0.39. A full shell with a wide gap was tested for a magnetic state only in r²SCAN. There is no spin–orbit coupling, and no thermal or zero-point term. A cell's highest filled and lowest empty Kohn–Sham levels are given where they lie at the guest, shifted for its images, which can put them outside the gap.", "cells": "The film is modelled by 6 periodic cells, with no surface, which were chosen from 8 for a low energy, a wide gap and few dangling bonds. First the learned potential PET-MAD-S 1.6 quenched them from the melt at a median rate of about 70 K/ps, with springs to keep hot anions from pairing. r²SCAN, in an earlier build of our DFT code, then aged each by keeping whichever of over 100 local disturbances lowered it, and r²SCAN+rVV10 relaxed it to zero stress. This record uses 2 of them.", "check_against_measurements": "This film and charge haven't been checked. In the method's main check, which it missed, singly charged ions' barriers in SiO₂ and As₂Se₃ were about a quarter too low. Six looser comparisons were from 56% too low to 31% too high, and four disputed or doubtful measurements were missed by factors of 2 to 9.", "known_errors": "Cells' barriers scatter by a median 21% of their mean. A missed chain leaves a barrier too high, and a missed site too low. Searched twice as hard from another seed, 11 barriers under 2.8 eV moved by a mean of 7% (37% at worst). Higher ones are usually too high: 11 moved by a mean of 12% (39% at worst), mostly downwards. The RPA, at r²SCAN's structures, differed from 113 full shells' barriers by a mean of 4%, and VASP's r²SCAN from 14 barriers by 1%. In cells four times as large, 9 barriers at charge +1 moved by a mean of 1.4%, and 3 other saddles weren't found again. Real films have rarer and deeper traps, and other defects, than a few small cells do.", "film_alone": {"atoms_in_a_cell": {"Al": 28, "O": 70, "Si": 14}, "density_g_per_cm3": 2.85, "r²SCAN_permittivity_at_Γ_as_a_median_of_three_cells": {"static": 6.53, "optical": 2.55}, "gap_at_Γ_eV": {"r²SCAN": 4.64, "r²SCAN+rVV10": 4.55, "PBEsol": 3.92, "HSE06": 5.75, "DD-PBE0": 7.94}}, "definitions": "A cell's barrier is the highest top on the lowest chain of hops found that takes the guest from its lowest site to a site at least 10 Å away, and counts from the lowest site. The search, in r²SCAN, pulled the guest from the low sites in many directions, ran elastic bands between some of them, converged the saddles that mattered, and relaxed to both sides of each. The other methods were run only at the first site and r²SCAN's one or two highest tops, so they can miss their own highest. It's that atom's own barrier, with no field and no other defect. The charge is the whole cell's, and the barrier has no correction for its images. The film's strain energy is that of its atoms as they stand, with the guest taken away, over the untouched film. Its lasting change compares the last site with the first, each emptied and relaxed. Two of the film's atoms count as bonded up to 0.33 Å over their covalent radii's sum, unless both are Si, Ge, B or P and they share two or more N, O or C neighbours. A bond is listed as broken or made only if their distance also changes by over 0.5 Å, and a metal's contacts with metals, Si or Ge aren't listed.", "this_charge's_mean_energy_over_the_stablest_at_mid-gap_eV": {"r²SCAN": 0.0, "HSE06": 0.23}, "mean_barrier_eV": {"r²SCAN": 4.02, "r²SCAN+rVV10": 4.0, "PBEsol": 3.64, "HSE06": 4.0, "DD-PBE0": 4.07}, "methods_spread_percent_of_r²SCAN's": 11, "methods_agree_on_the_cells'_order": true, "rates": {"about": "log₁₀ of the rate a second of such a move, from each method's mean barrier, with an assumed prefactor of 10¹³ a second, no field, and the film and the charge unchanged. An error of 0.2 eV is 1.5 powers of ten at 400 °C.", "100 °C": {"r²SCAN": -41.3, "r²SCAN+rVV10": -41.0, "PBEsol": -36.2, "HSE06": -41.0, "DD-PBE0": -42.0, "r²SCAN's_slowest_and_fastest_cells": [-45.0, -37.6]}, "400 °C": {"r²SCAN": -17.1, "r²SCAN+rVV10": -16.9, "PBEsol": -14.3, "HSE06": -16.9, "DD-PBE0": -17.5, "r²SCAN's_slowest_and_fastest_cells": [-19.1, -15.0]}}, "by_cell": {"cell 1": {"search": "6 paths that a learned potential proposed, 203 pulls and 15 bands met 94 sites and 21 converged saddles, in 9,096 force calls, of which the last 4,844 gained little or nothing.", "barrier_eV": {"r²SCAN": 3.75, "r²SCAN+rVV10": 3.72, "PBEsol": 3.25, "HSE06": 3.73, "DD-PBE0": 3.91}, "r²SCAN": {"lowest_site": {"film's_bonds_changed": {"broken": {"Al–O": 1}, "made": {"Al–O": 2}}, "neighbours_Å": "O 2.35, O 2.39, O 2.42, O 2.59, Al 2.71", "guest's_Bader_charge_e": 0.82, "cell's_moment_μB": 0, "highest_filled_level": {"over_the_film's_valence_edge_eV": 1.61, "share_on_the_guest": 0.5}, "lowest_empty_level": {"over_the_film's_valence_edge_eV": 3.4, "share_on_the_guest": 0.5}, "film's_strain_energy_eV": 1.28, "atoms_within_3.6_Å_of_the_guest_xyz": "O 0.96 -1.39 -1.64; O 0.62 -0.39 2.28; O -1.84 0.71 1.40; O -1.28 -0.27 -2.23; Al -2.25 -1.02 1.10; O -0.48 2.99 -0.04; Si -0.04 -1.09 -2.92; O 2.80 1.47 -0.79; O 2.65 1.09 1.76; Si 1.59 0.85 2.93; O -3.00 -1.65 -0.40; O -1.47 -2.06 2.40; Si -0.31 -1.31 3.30"}, "highest_top": {"distance_from_the_lowest_site_Å": 5.5, "film's_bonds_changed_since_then": {"broken": {"Al–O": 5}, "made": {"Al–O": 4, "Si–O": 1}}, "neighbours_Å": "O 2.25, O 2.47, O 2.49, O 2.58, Al 2.62, O 2.69", "guest's_Bader_charge_e": 0.79, "cell's_moment_μB": 0, "highest_filled_level": {"over_the_film's_valence_edge_eV": 2.11, "share_on_the_guest": 0.42}, "lowest_empty_level": {"over_the_film's_valence_edge_eV": 3.99, "share_on_the_guest": 0.46}, "film's_strain_energy_eV": 3.99, "atoms_within_3.6_Å_of_the_guest_xyz": "O 0.54 -2.02 -0.83; O 2.21 0.15 -1.10; O -2.03 -1.32 -0.57; O 1.54 1.59 1.31; Al 2.47 0.02 0.88; O 0.53 2.45 -0.97; Si 0.60 2.67 0.64; Si -0.98 -2.59 -0.76; O -1.02 2.62 1.02; O -0.37 -0.79 3.09; Si -3.03 -0.16 -1.18; Al 2.34 -1.76 -1.58; Si 1.01 -1.58 2.85; O -3.19 1.24 -0.38; O -1.21 -3.13 0.78; O 3.14 -1.63 0.34; Al -2.22 2.79 -0.38; O 2.34 -0.59 2.65"}, "hops": [{"top_eV": 3.6, "neighbours_at_the_top_Å": "O 2.35, O 2.40, O 2.53, O 2.54, O 2.56, Si 2.64", "next_site_eV": 0.9, "neighbours_there_Å": "O 2.32, O 2.47, O 2.52, O 2.57, Si 3.00", "guest_moves_Å": 5.4, "film's_largest_move_Å": 1.4, "lesser_sites_passed": 2}, {"top_eV": 1.73, "neighbours_at_the_top_Å": "O 2.28, O 2.42, O 2.51, Si 2.77", "next_site_eV": 0.89, "neighbours_there_Å": "O 2.26, O 2.42, O 2.52, Si 2.76", "guest_moves_Å": 0.4, "film's_largest_move_Å": 1.5, "lesser_sites_passed": 1}, {"top_eV": 3.75, "neighbours_at_the_top_Å": "O 2.25, O 2.47, O 2.49, O 2.58, Al 2.62, O 2.69", "next_site_eV": 0.53, "neighbours_there_Å": "O 2.30, O 2.31, O 2.48, Si 3.07", "guest_moves_Å": 4.9, "film's_largest_move_Å": 1.0, "lesser_sites_passed": 1}, {"top_eV": 2.96, "neighbours_at_the_top_Å": "O 2.29, O 2.33, O 2.48, O 2.57, O 2.69, Al 3.08", "next_site_eV": 2.05, "neighbours_there_Å": "O 2.29, O 2.30, O 2.31, Al 3.03", "guest_moves_Å": 1.6, "film's_largest_move_Å": 1.7, "lesser_sites_passed": 3}, {"top_eV": 2.65, "neighbours_at_the_top_Å": "O 2.21, O 2.43, O 2.46, O 2.49, Al 3.10", "next_site_eV": 1.11, "neighbours_there_Å": "O 2.32, O 2.42, O 2.60", "guest_moves_Å": 1.9, "film's_largest_move_Å": 0.6, "lesser_sites_passed": 1}, {"top_eV": 2.82, "top_is": "the highest point of a pull or a band, as no saddle converged", "neighbours_at_the_top_Å": "O 2.11, O 2.36, O 2.46, Al 2.68", "next_site_eV": 1.88, "neighbours_there_Å": "O 2.37, O 2.38, O 2.42, O 2.61, Al 3.08", "guest_moves_Å": 4.1, "film's_largest_move_Å": 1.5, "lesser_sites_passed": 1}], "film's_bonds_changed_at_the_end": {"broken": {"Al–O": 5, "Si–O": 1}, "made": {"Al–O": 6, "Si–O": 1}}, "lasting_change_in_the_film_eV": 0.98}}, "cell 2": {"search": "10 paths that a learned potential proposed, 473 pulls (39 of them drawing together atoms of the film that had lost a bond) and 9 bands met 183 sites and 57 converged saddles, in 18,654 force calls, of which the last 7,273 gained little or nothing.", "barrier_eV": {"r²SCAN": 4.29, "r²SCAN+rVV10": 4.28, "PBEsol": 4.02, "HSE06": 4.27, "DD-PBE0": 4.23}, "r²SCAN": {"lowest_site": {"film's_bonds_changed": {"broken": {"Si–O": 1}, "made": {"Al–O": 1, "Si–O": 1}}, "neighbours_Å": "O 2.16, O 2.42, O 2.65, Al 3.04", "guest's_Bader_charge_e": 0.76, "cell's_moment_μB": 0, "highest_filled_level": {"over_the_film's_valence_edge_eV": 1.34, "share_on_the_guest": 0.51}, "lowest_empty_level": {"over_the_film's_valence_edge_eV": 3.56, "share_on_the_guest": 0.46}, "film's_strain_energy_eV": 2.6, "atoms_within_3.6_Å_of_the_guest_xyz": "O 1.10 -0.36 -1.83; O -0.14 -2.32 0.67; O -0.50 2.57 0.42; Al 1.76 0.24 2.47; O -2.91 1.17 0.40; Si 1.14 -2.68 1.62; O 1.15 -1.50 2.76; O 1.28 2.07 2.41; Al 1.03 3.18 0.93; O -2.88 -0.12 -1.97; Al -1.89 -2.80 0.98; Al 0.34 -0.66 -3.46; Al -2.20 2.77 0.68"}, "highest_top": {"distance_from_the_lowest_site_Å": 6.9, "film's_bonds_changed_since_then": {"broken": {"Al–O": 6, "Si–O": 2}, "made": {"Al–O": 5, "Si–O": 2}}, "neighbours_Å": "O 2.34, O 2.39, O 2.45, O 2.49, Al 2.69", "guest's_Bader_charge_e": 0.69, "cell's_moment_μB": 0, "highest_filled_level": {"over_the_film's_valence_edge_eV": 2.68, "share_on_the_guest": 0.51}, "lowest_empty_level": {"over_the_film's_valence_edge_eV": 4.01, "share_on_the_guest": 0.4}, "film's_strain_energy_eV": 3.17, "atoms_within_3.6_Å_of_the_guest_xyz": "O -0.70 1.95 -1.09; O -0.14 -2.01 1.29; O 1.45 0.60 -1.88; O 2.24 -1.08 0.01; Al -0.26 0.89 -2.53; O -2.67 -1.15 -0.03; Al 1.57 -2.04 1.35; Al -1.86 -1.84 1.46; Si 2.48 -0.61 -1.57; Si -1.96 2.32 -0.20; O -1.76 2.12 1.42; O 1.63 0.64 2.60; O -2.05 -0.74 2.82"}, "hops": [{"top_eV": 1.73, "neighbours_at_the_top_Å": "O 2.04, O 2.49, Al 3.16", "next_site_eV": 1.11, "neighbours_there_Å": "O 2.06, O 2.46, Al 2.81", "guest_moves_Å": 0.7, "film's_largest_move_Å": 1.5}, {"top_eV": 2.41, "neighbours_at_the_top_Å": "O 2.04, O 2.71, Al 2.71", "next_site_eV": 2.0, "neighbours_there_Å": "O 2.09, O 2.49, O 2.51, Al 2.79", "guest_moves_Å": 2.4, "film's_largest_move_Å": 0.9}, {"top_eV": 3.18, "neighbours_at_the_top_Å": "O 2.20, O 2.38, O 2.48, O 2.60, Al 2.75", "next_site_eV": 1.56, "neighbours_there_Å": "O 2.39, O 2.50, O 2.51, Al 3.05", "guest_moves_Å": 2.6, "film's_largest_move_Å": 2.1, "lesser_sites_passed": 4}, {"top_eV": 2.84, "top_is": "the highest point of a pull or a band, as no saddle converged", "neighbours_at_the_top_Å": "O 2.48, O 2.51, O 2.59, O 2.62, Si 2.85", "next_site_eV": 1.26, "neighbours_there_Å": "O 2.39, O 2.47, O 2.57, Al 3.14", "guest_moves_Å": 0.1, "film's_largest_move_Å": 1.2, "lesser_sites_passed": 2}, {"top_eV": 4.29, "neighbours_at_the_top_Å": "O 2.34, O 2.39, O 2.45, O 2.49, Al 2.69", "next_site_eV": 1.59, "neighbours_there_Å": "O 2.24, O 2.48, O 2.71", "guest_moves_Å": 5.2, "film's_largest_move_Å": 0.6, "lesser_sites_passed": 5}, {"top_eV": 1.98, "neighbours_at_the_top_Å": "O 2.35, O 2.48, O 2.50", "next_site_eV": 1.37, "neighbours_there_Å": "O 2.30, O 2.37, O 2.56, Al 2.77", "guest_moves_Å": 1.3, "film's_largest_move_Å": 1.1}], "film's_bonds_changed_at_the_end": {"broken": {"Al–O": 3, "Si–O": 2}, "made": {"Al–O": 1, "Si–O": 2}}, "lasting_change_in_the_film_eV": -0.81}}}, "doubts": ["Some of these results are doubtful; see the notes after them."], "notes_on_the_results": {"doubts": ["In cell 1 the guest leaves the film damaged, so a lower way probably exists, which may be a collective one."]}, "run_times": ["further relaxations at one charge, in r²SCAN at the searches' cutoff, in our DFT code, 2 runs (113 atoms): 66 to 120 s each on one H100.", "a stretch of the search for hops, in r²SCAN at the searches' cutoff, in our DFT code, 4 runs (113 atoms): 438 to 1,369 s each on one H100.", "searches for saddles and their ends with a learned potential, and not DFT, 4 runs (113 atoms): 297 to 469 s each on one shared H100.", "saddles from proposed paths, in r²SCAN at the searches' cutoff, in our DFT code, 2 runs (113 atoms): 174 to 179 s each on one H100.", "bands that could complete a lower chain, in r²SCAN at the searches' cutoff, in our DFT code (113 atoms): 55 s on one H100.", "single points in r²SCAN, with the search for lower states, in our DFT code, 8 runs (112 to 113 atoms): 54 to 862 s each on 8 vCPUs (AMD EPYC 9755).", "single points in r²SCAN, then r²SCAN+rVV10, then PBEsol, with the search for lower states, in our DFT code, 5 runs (113 atoms): 208 to 270 s each on 8 vCPUs (AMD EPYC 9755).", "single points in HSE06, then DD-PBE0, with the search for lower states, in our DFT code, 5 runs (113 atoms): 27 to 43 s each on one H100.", "relaxations of the film with the guest taken out, in r²SCAN at the searches' cutoff, in our DFT code, 2 runs (112 atoms): 303 to 385 s each on 4 vCPUs (AMD EPYC 9755)."]}